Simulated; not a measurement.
{"formula": "BaZn2Ge2", "space_group": "P4/nmm", "property": "orbital make-up of the electronic states", "method": {"name": "r²SCAN, with Löwdin's projections of the states", "program": "our DFT code", "known_error": "In our tests on 61 crystals, our DFT code and VASP agreed within 0.05 eV on a centre and 1 point on a share nine times in ten, but another choice of orbitals often changes a share by 10 to 60% of itself, and typically moves a centre by 0.1 eV, or by 0.3 for an early metal's d and 0.7 for a metal's p."}, "notes": ["Our DFT code projects the states on free atoms' orbitals, made orthogonal by Löwdin's method, and our own script averages over energy, so counts and shares are approximate.", "A shell's centre is the mean energy of the middle 80% of its filled states, over all its element's atoms, and its marks are the means around their 10% and 90% points. Its count includes its share of the bonds, so a formally empty shell has one too.", "In our tests against measurement (in arXiv:1505.05245 and arXiv:2007.11150), r²SCAN put the d states of Zn and Cd 1.6 to 3.2 eV too high.", "Energies are from the Fermi level, and states are counted down to −17 eV. A shell may have gaps between its marks, so its centre is a mean and needn't be a level. Weight in a distant band can pull a mark far out, and the centre too.", "Densities of states are of both spins, and are converged to about 5%, except beside narrow peaks and in dips. Those at the Fermi level are averaged over about 0.1 eV, so beside a steep edge they take in its tail.", "The rest of the states lies in shells that aren't named, such as most elements' outer s, or in no orbital, as between the atoms. Most metals' empty p shells aren't projected on, so their neighbours' counts and shares take in part of that weight.", "The empty d shell of Ba is projected on for the shares, and not for the counts.", "The d shell of Ba is wide enough to take in part of the neighbours' states, so its weight at the Fermi level can be too high.", "These states are calculated without spin–orbit coupling, which would split Ba 5p."], "caution": "The crystal's structure or ground state is in some doubt; see the notes after the results.", "structure": {"origin_choice": 2, "cell": {"a": 4.499, "c": 10.66}, "sites": [["Ba", "2c", 0.25, 0.25, 0.2467], ["Zn", "2a", 0.75, 0.25, 0], ["Zn", "2c", 0.25, 0.25, 0.6291], ["Ge", "2b", 0.75, 0.25, 0.5], ["Ge", "2c", 0.25, 0.25, 0.8707]], "relaxed_in": "r²SCAN", "starting_structure": "a calculated one from the Alexandria database"}, "values": {"filled_shells": {"Ba 5p": {"electrons_per_atom": 6.0, "centre_eV": -13.48, "lower_mark_eV": -13.7, "upper_mark_eV": -12.3}, "Zn 3d": {"electrons_per_atom": 10.0, "centre_eV": -7.47, "lower_mark_eV": -7.8, "upper_mark_eV": -7.1}, "Ge 4s": {"electrons_per_atom": 1.7, "centre_eV": -8.26, "lower_mark_eV": -10.3, "upper_mark_eV": -3.6}, "Ge 4p": {"electrons_per_atom": 3.8, "centre_eV": -2.49, "lower_mark_eV": -6.6, "upper_mark_eV": -0.6}}, "states_at_the_fermi_level_per_eV_per_atom": 0.29, "mean_states_per_eV_per_atom_in_ranges_from_the_fermi_level": {"−1.5 to 0 eV": 0.42, "−0.3 to 0 eV": 0.27, "0 to 0.3 eV": 0.2, "0 to 1.5 eV": 0.19}, "shares_at_the_fermi_level_percent": {"Ge 4p": 66, "Ba 5d": 15, "Ge 4s": 5, "Zn 3d": 2, "the rest": 11}, "states_at_the_fermi_level_per_eV_per_atom_of_its_element": {"Ba 5d": 0.22, "Zn 3d": 0.015, "Ge 4s": 0.035, "Ge 4p": 0.47}}, "ground_state": {"method": "r²SCAN", "program": "our DFT code", "energy_above_hull_meV_per_atom": 9, "magnetic_order": "none"}, "notes_on_the_results": {"notes": ["Within 1.5 eV of the Fermi level the density of states, per eV and atom and averaged over about 0.1 eV, is highest (0.69) at the lower end of that range. Within 1.5 eV of the Fermi level it is lowest (0.093) at +0.75 eV.", "The remaining notes are on the crystal's structure and ground state.", "The crystal lies 9 meV per atom above another structure of this formula, one from the Materials Project in space group I4/mmm."]}, "run_times": {"this_property": ["Our DFT code, r²SCAN single point with density of states, 2 runs (10 atoms, 256 k-points, 1,575-point k-mesh for the density of states): 15 to 22 s each on 16 vCPUs (AMD EPYC).", "Of these, the runs added for the analysis of the shells (methods run: r²SCAN) used 5.9 vCPU-minutes.", "Of these, the runs added for the analysis of the Fermi level (methods run: r²SCAN) used 4.0 vCPU-minutes.", "A calculation may also rest on runs that weren't added for it."]}}